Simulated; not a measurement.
{"formula": "Sr4FeIrO8", "space_group": "Cmmm", "property": "electric field gradients and quadrupole couplings", "method": {"name": "r²SCAN+U (U = 2.5 eV on Fe)", "program": "dft", "known_error": "These runs use the DFT code's usual PAW data, as the ground state did."}, "notes": ["The gradients are for atoms at rest. Vzz is the tensor's principal value of largest size. A coupling is the size of eQVzz/h, for the isotope's tabulated quadrupole moment Q (Stone, IAEA, INDC(NDS)-0833, 2021). A site's number counts its element's sites in the structure's order.", "Spin–orbit coupling is left out, which can move the gradients at and beside Ir. In our tests it moved some heavy elements' by next to nothing, and Bi's in Bi₂Se₃ by over half.", "The gradients are those of the magnetic state, whose order, uneven filling of the orbitals or slight distortion can give a site a gradient or an asymmetry that the structure's symmetry forbids. Where it makes a site's atoms differ, the largest is given. An NQR line leaves out the hyperfine field of that order, which would split it.", "The gradient at Ir depends on how its open d shell is filled, which spin–orbit coupling, left out here, can change. In our tests on four salts of Fe with nearly degenerate d orbitals, the splittings were mostly 1.6 to 3 times too large.", "The remaining notes are on the crystal's structure and ground state.", "r²SCAN+U can choose the wrong magnetic order, or give one to a crystal that really has none."], "caution": "Some of these results are doubtful; see the notes after them.", "values": {"sites": {"Sr1": {"Vzz_1e21_V_per_m2": -5.61, "asymmetry": 0.7, "isotope": "87Sr", "quadrupole_coupling_size_MHz": 41.4, "highest_NQR_line_MHz": 6.62}, "Sr2": {"Vzz_1e21_V_per_m2": -2.74, "asymmetry": 0.82, "isotope": "87Sr", "quadrupole_coupling_size_MHz": 20.2, "highest_NQR_line_MHz": 3.17}, "Fe": {"Vzz_1e21_V_per_m2": -5.08, "asymmetry": 0.01}, "Ir": {"Vzz_1e21_V_per_m2": -20.2, "asymmetry": 0.07, "Vzz_axis": "along a", "isotope": "191Ir", "quadrupole_coupling_size_MHz": 398, "highest_NQR_line_MHz": 199}, "O1": {"Vzz_1e21_V_per_m2": 0.73, "asymmetry": 0.29, "isotope": "17O", "quadrupole_coupling_size_MHz": 0.454, "highest_NQR_line_MHz": 0.134}, "O2": {"Vzz_1e21_V_per_m2": 7.55, "asymmetry": 0.22, "isotope": "17O", "quadrupole_coupling_size_MHz": 4.67, "highest_NQR_line_MHz": 1.39}, "O3": {"Vzz_1e21_V_per_m2": 8.96, "asymmetry": 0.01, "isotope": "17O", "quadrupole_coupling_size_MHz": 5.54, "highest_NQR_line_MHz": 1.66}}}, "structure": {"cell": {"a": 5.547, "b": 12.523, "c": 5.576}, "sites": [["Sr", "4i", 0, 0.355, 0], ["Sr", "4j", 0, 0.1431, 0.5], ["Fe", "2a", 0, 0, 0], ["Ir", "2c", 0.5, 0, 0.5], ["O", "4i", 0, 0.1613, 0], ["O", "4j", 0, 0.3407, 0.5], ["O", "8o", 0.2529, 0, 0.2529]], "relaxed_in": "r²SCAN+U (U = 2.5 eV on Fe)", "starting_structure": "a calculated one, made by putting other elements into a structure from the Materials Project or the Crystallography Open Database and relaxing it with the learned potential PET-OMat"}, "ground_state": {"method": "r²SCAN+U", "program": "dft", "energy_above_hull_meV_per_atom": 0, "magnetic_order": "ferromagnetic", "kind_of_order_is_decided_in_this_method": false}, "notes_on_the_results": {"notes": ["By Löwdin's projections in the DFT code, Ir's d orbitals hold 6.78 electrons, and dxy + dx²−y² − (dxz + dyz)/2 − dz² is −0.21, with z along the axis of Vzz. These counts move charge from anions to cations, so they compare only between sites with like neighbours, and to about 0.03 electron. A positive imbalance makes Vzz more positive, but uneven p orbitals, which aren't counted, often outweigh it.", "The gradient at Ir is less sure than the known error says.", "At Sr1, Sr2, Fe, O1, O2 and O3, a coarser mesh of k-points may change the gradient by up to a quarter, or by 0.04 × 10²¹ V/m² where it is small.", "Where the asymmetry is near 1, Vzz's sign and axis say little.", "The remaining notes are on the crystal's structure and ground state.", "The magnetic order is undecided, since the lowest states are too close to rank with confidence.", "The electrons with a U may settle in several states, and this is the lowest that a search found in this cell.", "The ground state's Fermi level lies about 0.6 eV below a gap of about 1.0 eV, with 2 holes between them for every 14 atoms.", "The crystal comes out as a metal with its U, which suits insulators: a U favours moments, and an order of charges or orbitals that would open a gap can be missed.", "The ground state leaves out spin–orbit coupling, which is strong on Ir, and can change or remove the moments, and with them the order and any gap.", "A further run with spin–orbit coupling ended with markedly other moments than the ground state's, which may or may not be the coupling's doing."]}, "run_times": {"this_property": ["r²SCAN+U single point with electric field gradients (14 atoms, 972 k-points, spin-polarised): 72 s on 16 vCPUs (Intel Xeon).", "r²SCAN+U single point with electric field gradients on a coarser k-mesh as a check (14 atoms, 480 k-points, spin-polarised): 77 s on 4 vCPUs (Intel Xeon).", "r²SCAN+U single point (14 atoms, 768 k-points, spin-polarised): 71 s on 16 vCPUs (AMD EPYC).", "Together these used 43 vCPU-minutes."]}}